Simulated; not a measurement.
{"formula": "CsNa2VO4", "space_group": "I-42m", "property": "relaxed structure and formation energy", "method": {"name": "r²SCAN", "program": "dft", "known_error": "On oxides and halides in our tests, it missed measured formation enthalpies by 0.07 eV per atom and volumes by 1% on average. Its competing phases and elements may have used any of our builds. Put on one zero, their energies agreed within 0.13 meV per atom in nine of ten, but about one magnetic run in fifty ended in another state."}, "notes": ["A learned potential took the relaxation's first steps, and DFT finished it. No distortion of lower symmetry was looked for, except any that an order of spins or orbitals brings, so the crystal may be unstable against one.", "The hull is built from a list of measured and predicted phases of these elements, in the same method. Most of those were relaxed by a learned potential and then loosely by DFT, which in a few left the potential's cell as it was.", "In our tests the cohesive energies of 22 transition metals missed by 0.4 eV per atom on average, and a compound carries its elements' errors in proportion.", "The formation energy is relative to bcc Cs, bcc Na, bcc V and O₂ molecules.", "Our list of phases has no other structure of this formula, so none was compared.", "In a chromate or an alkali metal's vanadate, the gap in r²SCAN can be too wide, as four were by 15 to 23% in our tests."], "structure": {"cell": {"a": 5.878, "c": 7.737}, "sites": [["Cs", "2a", 0, 0, 0], ["Na", "4d", 0, 0.5, 0.25], ["V", "2b", 0, 0, 0.5], ["O", "8i", 0.1674, 0.1674, 0.3695]], "relaxed_in": "r²SCAN", "before_relaxation": {"source": "a calculated one from the Alexandria database", "space_group": "I-42m", "cell": {"a": 5.951, "c": 7.91}, "sites": [["Cs", "2a", 0, 0, 0], ["Na", "4d", 0, 0.5, 0.25], ["V", "2b", 0, 0, 0.5], ["O", "8i", 0.1688, 0.1688, 0.3702]]}}, "values": {"formation_energy_eV_per_atom": -2.332, "energy_above_hull_meV_per_atom": 31, "cohesive_energy_eV_per_atom": 4.69, "band_gap_eV": 3.98, "gap_is_direct": false, "least_direct_gap_eV": 4.16, "density_g_per_cm3": 3.65, "volume_Å3_per_atom": 16.7, "magnetic_order": "none", "dimensions_of_bonding": 3, "is_polar": false, "nearest_neighbours_Å": {"V–O": 1.72, "Na–O": 2.38, "Cs–O": 2.94}, "neighbours": {"Cs": "8 O (4 at 2.94 and 4 at 3.18 Å)", "Na": "4 O at 2.38 Å [NaO₄, with angles of 99 and 134°]", "V": "4 O at 1.72 Å [VO₄ tetrahedron]", "O": "1 V at 1.72 Å, 2 Na at 2.38 Å and 2 Cs at 2.94 and 3.18 Å"}, "shortest_distances_of_other_pairs_Å": {"Cs–Na": 3.52, "Na–V": 3.52, "Cs–V": 3.87, "Na–Na": 3.87}, "lowest_mixture_of_other_formulas": [{"formula": "Na3VO4", "space_group": "Pmn2_1", "share_of_atoms": 0.5, "formation_energy_eV_per_atom": -2.343, "structure_is_from": "the Materials Project"}, {"formula": "Cs2NaVO4", "space_group": "P2_1/m", "share_of_atoms": 0.5, "formation_energy_eV_per_atom": -2.384, "structure_is_from": "the Materials Project"}], "energy_above_that_mixture_meV_per_atom": 31}, "notes_on_the_results": {"notes": ["Through its 4 O, Na shares corners with 4 Na (Na–O–Na 122°) and 4 V. Through its 4 O, V shares corners with 8 Na. That count leaves out Cs.", "No moments survive from a start with parallel spins.", "The band gap is indirect, from the zone-boundary point k = (0.5, 0.5, 0) to the zone-boundary point k = (0, 0, 1). The least direct gap lies at the zone-boundary point k = (0, 0, 1). Here k is in the reciprocal axes of the conventional cell."]}, "run_times": {"relaxation_and_ground_state": ["The learned potential PET-OMat, first guess at the structure, which DFT may not use (8 atoms): 6 s on 4 vCPUs (AMD EPYC).", "r²SCAN single point, 2 runs (8 atoms): 13 s (7×7×7 k-mesh) and 14 s (75 k-points, spin-polarised) on 4 vCPUs (Intel Xeon).", "r²SCAN relaxation (8 atoms, 75 k-points, 5 steps): 12 s on 4 vCPUs (Intel Xeon).", "r²SCAN single point with band energies, 2 runs (8 atoms, 75 k-points): 9 s (bands at 10 k-points) and 18 s (bands at 57 k-points) on 4 vCPUs (Intel Xeon).", "Together these used 4.8 vCPU-minutes."]}}